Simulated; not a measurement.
{"formula": "Ag3In4", "space_group": "P-3", "property": "Bader charges", "method": {"name": "r²SCAN, with Bader's analysis of the density", "program": "our DFT code", "known_error": "In our tests on over 100 crystals, our DFT code's and VASP's mean charges of an element differed by 0.01 e in the median, and by about 0.3 e at most, in perchlorates, where our DFT code's match a calculation with all the electrons."}, "notes": ["Sites are numbered by element in the order of the structure's list, and are given only where an element's atoms differ by 0.05 e or more.", "A Bader charge is not an oxidation state: in a salt it's usually smaller, and in an alloy it also counts how the atoms share the space.", "Our own script averages the atoms' charges, and gives any maximum of the density on a bond between two like atoms of a non-metal or metalloid to those atoms.", "Electrons between the atoms, as in an electride, count as an atom's unless the density has a maximum there."], "values": {"mean_charges_e": {"Ag": -0.36, "In": 0.27}, "charges_of_unlike_sites_e": {"In1": 0.23, "In2": 0.32}, "mean_basin_volumes_Å3": {"Ag": 21.1, "In": 22.6}}, "structure": {"cell": {"a": 12.174, "c": 3.592}, "sites": [["Ag", "1a", 0, 0, 0], ["Ag", "2d", "1/3", "2/3", 0.2861], ["Ag", "6g", 0.1276, 0.4217, 0.2663], ["In", "6g", 0.0254, 0.7877, 0.2452], ["In", "6g", 0.127, 0.6246, 0.7803]], "relaxed_in": "r²SCAN", "starting_structure": "a calculated one from the Alexandria database"}, "ground_state": {"method": "r²SCAN", "program": "our DFT code", "energy_above_hull_meV_per_atom": 63, "magnetic_order": "none"}, "run_times": {"this_property": ["Our DFT code, r²SCAN single point with Bader charges (21 atoms, 224 k-points): 43 s on 16 vCPUs (Intel Xeon)."]}}